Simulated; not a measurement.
{"formula": "BaAgMgF6", "space_group": "C2/m", "property": "Bader charges", "method": {"name": "r²SCAN, with Bader's analysis of the density", "program": "our DFT code", "known_error": "In our tests on over 100 crystals, our DFT code's and VASP's mean charges of an element differed by 0.01 e in the median, and by about 0.3 e at most, in perchlorates, where our DFT code's match a calculation with all the electrons."}, "notes": ["Sites are numbered by element in the order of the structure's list, and are given only where an element's atoms differ by 0.05 e or more.", "A Bader charge is not an oxidation state: in a salt it's usually smaller, and in an alloy it also counts how the atoms share the space.", "Our own script averages the atoms' charges, and gives any maximum of the density on a bond between two like atoms of a non-metal or metalloid to those atoms.", "The remaining notes are on the crystal's structure and ground state.", "r²SCAN can choose the wrong magnetic order, or give one to a crystal that really has none."], "caution": "The crystal's structure or ground state is in some doubt; see the notes after the results.", "values": {"mean_charges_e": {"Ag": 1.26, "Ba": 1.74, "Mg": 1.79, "F": -0.8}, "charges_of_unlike_sites_e": {"F1": -0.87, "F2": -0.69, "F3": -0.76, "F4": -0.86}, "mean_basin_volumes_Å3": {"Ag": 15.5, "Ba": 25.7, "Mg": 4.4, "F": 14.6}}, "structure": {"cell": {"a": 11.56, "b": 7.124, "c": 7.409, "beta": 118.92}, "sites": [["Ag", "4e", 0.25, 0.25, 0], ["Ba", "4i", 0.3465, 0, 0.6105], ["Mg", "2a", 0, 0, 0], ["Mg", "2c", 0, 0, 0.5], ["F", "4i", 0.0653, 0, 0.8026], ["F", "4i", 0.3656, 0, 0.1314], ["F", "8j", 0.1333, 0.202, 0.1413], ["F", "8j", 0.1339, 0.1906, 0.5452]], "relaxed_in": "r²SCAN", "starting_structure": "a calculated one from the Alexandria database"}, "ground_state": {"method": "r²SCAN", "program": "our DFT code", "energy_above_hull_meV_per_atom": 45, "magnetic_order": "antiferromagnetic"}, "notes_on_the_results": {"notes": ["The remaining notes are on the crystal's structure and ground state.", "The crystal's relaxation began in space group Imma with 18 atoms in the primitive cell, and didn't keep that symmetry.", "Without a U, the gap in r²SCAN of a compound with moments on an open d shell can be several times too narrow."]}, "run_times": {"this_property": ["Our DFT code, r²SCAN single point with Bader charges (36 atoms, 108 k-points, spin-polarised): 2.6 min on 16 vCPUs (AMD EPYC)."]}}